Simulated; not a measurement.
{"formula": "Dy4B4O11F2", "space_group": "C2/c", "property": "surface energy and band edges", "of": {"face": "(0 0 1)", "termination": "B, with O at 0.15 Å and O at 0.62 Å beneath it as cut"}, "method": {"name": "r²SCAN on a slab, with HSE06 for the band edges that are marked so", "program": "our DFT code", "known_error": "In our tests on ten faces, ionisation energies were on average 0.4 eV off in HSE06 and 0.8 in r²SCAN, and up to 1.1 and 1.7 too low (MgO), and seven faces' affinities 0.3 and 0.4 eV off on average, and up to 0.9 and 1.2; the surface energy is untested."}, "notes": ["The cut breaks 6.5 B–O (1.36 Å), 6.5 Dy–F (2.85 Å) and 6.5 Dy–O (2.33 Å) bonds per nm², for the two new faces together.", "The band edges leave out the 4f levels of Dy, which may really lie in the gap and set the ionisation energy or the affinity.", "The slab is bare and stoichiometric. A learned potential (PET-OMat) chose its cut and starting positions, from which r²SCAN relaxed it, with its middle held. A reconstruction may have been missed.", "The remaining notes are on the crystal's structure and ground state.", "Dy is calculated as trivalent, with its 4f electrons held in the core, so their moment and levels are left out. Its PAW file is pslibrary's, regenerated with an added f projector that was set by agreement with VASP.", "The gap in r²SCAN is usually too narrow, but the 4f levels that are left out, above all Pr's and Tb's, can really lie inside a wide gap, and make the real one narrower still."], "caution": "Some of these results are doubtful; see the notes after them.", "structure": {"cell": {"a": 13.363, "b": 4.577, "c": 13.592, "beta": 91.44}, "sites": [["Dy", "8f", 0.0589, 0.0205, 0.3702], ["Dy", "8f", 0.2194, 0.0174, 0.1304], ["B", "8f", 0.0936, 0.4761, 0.2135], ["B", "8f", 0.0962, 0.4562, 0.5229], ["O", "4e", 0, 0.3412, 0.25], ["O", "8f", 0.0797, 0.164, 0.5336], ["O", "8f", 0.0873, 0.3633, 0.1044], ["O", "8f", 0.0978, 0.217, 0.7233], ["O", "8f", 0.1157, 0.4377, 0.9316], ["O", "8f", 0.1766, 0.3154, 0.2565], ["F", "8f", 0.2306, 0.0275, 0.4218]], "relaxed_in": "r²SCAN", "starting_structure": "a calculated one from the Materials Project", "slab": {"atoms": 84, "thickness_A": 27.2, "surface_cell": {"a": 4.58, "b": 7.06, "gamma": 108.9}}}, "values": {"surface_energy_J_per_m2": 0.89, "ionisation_energy_eV": 7.15, "electron_affinity_eV": 0.99, "ionisation_energy_hse06_eV": 7.93, "electron_affinity_hse06_eV": 0.63, "gap_at_face_eV": 6.16, "tensile_surface_stress_averaged_over_directions_N_per_m": 1.9, "outer_atoms_move_out_from_slab_middle_A": {"B": -0.48}}, "ground_state": {"method": "r²SCAN", "program": "our DFT code", "energy_above_hull_meV_per_atom": 34, "magnetic_order_without_4f_moments": "none"}, "notes_on_the_results": {"notes": ["Relaxing forms new B–O bonds of 1.37 Å in place of severed ones.", "It moves B atoms by up to 1.1 Å, so the values are of a face that has rearranged, and may no longer end as it was cut.", "The gap is wider than any in our tests, so the band edges may be off by more than in those."]}, "run_times": {"this_property": ["The learned potential PET-OMat, first guess at the structure, which DFT may not use (42 atoms): 9 s on 4 vCPUs (Intel Xeon).", "The learned potential PET-OMat, screening and relaxations of candidate slabs, 4 runs: from 3.2 min (at most 128 atoms, 1 face) to 18 min (at most 128 atoms, 12 faces) on 16 vCPUs, summing to 33 min.", "Our DFT code, r²SCAN relaxation in a fixed cell, 8 runs (cell with vacuum): from 20 s (42 atoms, 12 k-points, 7 steps) to 5.5 min (126 atoms, 8 k-points, 11 steps) on 16 vCPUs, summing to 15 min.", "Our DFT code, r²SCAN single point, 15 runs: from 8 s (84 atoms, 3 k-points, cell with vacuum) to 2.0 min (126 atoms, 10 k-points, cell with vacuum) on 16 vCPUs, summing to 11 min.", "Our DFT code, r²SCAN single point (42 atoms, 6 k-points, cell with vacuum): 34 s on 4 vCPUs (Intel Xeon).", "Our DFT code, r²SCAN single point with band energies, 4 runs (cell with vacuum): from 43 s (84 atoms, 15 k-points, bands at 29 k-points) to 3.4 min (126 atoms, 10 k-points, bands at 18 k-points) on 16 vCPUs, summing to 7.3 min.", "Our DFT code, r²SCAN single point with band energies, 2 runs (42 atoms, bands at 1 k-point): 18 s (15 k-points) and 26 s (24 k-points) on 4 vCPUs (Intel Xeon).", "Our DFT code, HSE06 single point with band energies (42 atoms, 15 k-points, bands at 3 k-points): 2.6 min on 16 vCPUs (AMD EPYC).", "Our DFT code, HSE06 single point, 4 runs (cell with vacuum): from 4.7 min (42 atoms, 6 k-points) to 36 min (84 atoms, 3 k-points) on 16 vCPUs (AMD EPYC), summing to 64 min.", "Together these used 36 vCPU-hours.", "These runs were for 4 cuts of its faces together."]}}